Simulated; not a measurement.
{"formula": "Ti4Mo2Si3C3", "space_group": "C2/c", "property": "optical response and colour of a metal", "method": {"name": "r²SCAN", "program": "dft", "known_error": "In our tests on 21 metals, its reflectance near 633 nm missed the measured one by 4 percentage points in the median, but by 19 to 28 in copper, TiN and AuAl₂, and in an earlier test by 38 in VN."}, "notes": ["The spectrum is that of independent particles, without local fields or spin–orbit coupling. The free electrons' damping isn't calculated, but taken as 0.1 eV. The transitions between bands are smeared by 0.1 eV, and their lifetimes, which would smooth peaks and dips, are left out.", "A reflectance is a flat surface's at normal incidence, and the colour is that of its mirror reflection in daylight. They and ε are means over polarisations. The film is free-standing and has that mean ε, and the sunlight is AM1.5G. The sphere is far smaller than the wavelength, and a value for a range is a mean over photon energy.", "The lowest plasmon is taken as the first energy at which ε₁ rises through zero with an ε₂ under 2, or under 5 if that zero is sharp. The strongest peak of energy loss can lie far higher. Over 8 eV ε₁ often grazes zero, so the plasmon can be many eV wide, and another zero could have counted. Its energy hasn't been tested against measurement."], "values": {"unscreened_plasma_energy_of_free_electrons_eV": 3.39, "least_unscreened_plasma_energy_over_polarisations_eV": 2.64, "polarisation_of_plasmon_and_onset": "in the direction in which the crystal conducts best", "lowest_plasmon_eV": 21.37, "interband_onset_eV": null, "reflectance_percent": {"450 nm": 46, "550 nm": 46, "633 nm": 50, "650 nm": 50}, "permittivity_at_633_nm": {"ε1": 2.7, "ε2": 18}, "interband_ε2": {"0.5 eV": 88, "0.75 eV": 43, "1 eV": 27, "1.25 eV": 21, "1.5 eV": 20, "2 eV": 17, "3 eV": 16, "5 eV": 13}, "colour_CIELAB": {"L*": 74, "a*": 3, "b*": 1, "C*": 3}, "sunlight_absorbed_by_an_opaque_piece_percent": 45, "daylight_through_a_10_nm_film_percent": 27, "width_of_hyperbolic_range_eV": 0.0, "absorption_of_a_small_sphere_in_water_um2_per_um3": {"400 to 700 nm": 13, "700 to 1350 nm": 6.3}, "mean_interband_ε2_from_800_to_2500_nm": 34}, "structure": {"cell": {"a": 9.102, "b": 5.271, "c": 13.102, "beta": 103.47}, "sites": [["Ti", "8f", 0.1149, 0.0821, 0.0959], ["Ti", "8f", 0.2176, 0.0843, 0.4042], ["Mo", "8f", 0.0553, 0.4151, 0.9116], ["Si", "4e", 0, 0.8829, 0.25], ["Si", "8f", 0.1499, 0.4345, 0.2504], ["C", "4c", 0.25, 0.25, 0], ["C", "8f", 0.0856, 0.2432, 0.4999]], "relaxed_in": "r²SCAN", "starting_structure": "a calculated one from the Open Quantum Materials Database"}, "ground_state": {"method": "r²SCAN", "program": "dft", "energy_above_hull_meV_per_atom": 122, "magnetic_order": "none"}, "notes_on_the_results": {"notes": ["The free electrons' plasma energy is 3.39 eV (3.8 at 16° from a, 3.6 along b and 2.6 at 29° from c). The plasmon is given for light polarised in the direction in which the crystal conducts best. That polarisation's ε₁ first rises through zero at 1.38 eV, but with an ε₂ of 21 that is too damped to count as a plasmon. The lowest zero that is sharp, or has little loss, is the plasmon at 21.37 eV.", "For light polarised in the direction in which the crystal conducts best, the ε₂ of the transitions between bands is already over 1 at 0.3 eV, the lowest energy that is looked at, so no onset is given. A clear window, in which it stays under 1 just above the plasmon, is looked for only where the plasmon lies under 5 eV.", "At 633 nm, depending on the polarisation, the reflectance runs from 49 to 51%, a contrast of 3 points by the unrounded values.", "The absorption of a small sphere of it in water has no strong, clear peak between 0.5 and 5 eV, but rises to 39 μm² per μm³ by 5 eV. The sphere's plasmon needs ε₁ near −3.5 and a small ε₂.", "From 4.82 eV to 5.82 eV, ε₁ is negative for one polarisation and positive for another, and that is the widest of several such stretches. But to count as hyperbolic it has to be larger in size than ε₂ in both, and no such range is 0.05 eV wide. Within that stretch it comes nearest at 5.58 eV, where ε is −2.6 + 11i along b and 3.0 + 13i perpendicular to the ab plane."]}, "run_times": {"this_property": ["r²SCAN single point with independent-particle optics (24 atoms, 192 k-points, 259 bands, k·p interpolation between the k-points): 4.2 min on 16 vCPUs (Intel Xeon)."]}}